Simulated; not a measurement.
{"formula": "TbRuAsO", "space_group": "P4/nmm", "property": "electric field gradients and quadrupole couplings", "method": {"name": "r²SCAN", "program": "our DFT code", "known_error": "In our tests on 74 crystals, 83 quadrupole couplings of various elements lay typically 10% from the measured ones, and within 25% four times in five, though small ones can be far off."}, "notes": ["The gradients are for atoms at rest. Vzz is the tensor's principal value of largest size. A coupling is the size of eQVzz/h, for the isotope's tabulated quadrupole moment Q (Stone, IAEA, INDC(NDS)-0833, 2021).", "In our tests on five metals of lanthanides with 4f in the core, each relaxed in both codes, our DFT code's and VASP's gradients at atoms other than the lanthanide and Pt differed by up to a quarter, and small ones and their asymmetries by more.", "Any hyperfine field from the 4f moments of Tb is left out.", "The remaining notes are on the crystal's structure and ground state.", "Tb is calculated as trivalent, with its 4f electrons held in the core, so their moment and levels are left out. Its PAW file is pslibrary's, regenerated with an added f projector that was set by agreement with VASP."], "caution": "Some of these results are doubtful; see the notes after them.", "structure": {"origin_choice": 2, "cell": {"a": 4.026, "c": 8.097}, "sites": [["Tb", "2c", 0.25, 0.25, 0.3695], ["Ru", "2a", 0.75, 0.25, 0], ["As", "2c", 0.25, 0.25, 0.8359], ["O", "2b", 0.75, 0.25, 0.5]], "relaxed_in": "r²SCAN", "starting_structure": "a measured one from the Crystallography Open Database"}, "values": {"sites": {"Tb": {"Vzz_1e21_V_per_m2": null}, "Ru": {"Vzz_1e21_V_per_m2": 4.78, "asymmetry": 0.0, "isotope": "101Ru", "quadrupole_coupling_size_MHz": 53.2, "highest_NQR_line_MHz": 16.0}, "As": {"Vzz_1e21_V_per_m2": -6.4, "asymmetry": 0.0, "Vzz_axis": "along c", "isotope": "75As", "quadrupole_coupling_size_MHz": 48.2, "highest_NQR_line_MHz": 24.1}, "O": {"Vzz_1e21_V_per_m2": 0.0}}}, "ground_state": {"method": "r²SCAN", "program": "our DFT code", "energy_above_hull_meV_per_atom": 0, "magnetic_order_without_4f_moments": "none"}, "notes_on_the_results": {"notes": ["In 10²¹ V/m², Vzz comes out as +11.8 (asymmetry 0.00) at Tb. That isn't given as a value, since the 4f electrons are frozen as a round shell, which leaves out their own gradient.", "By Löwdin's projections, As's p orbital along the axis of Vzz holds 1.23 electrons, and the two across it 1.17 each on average. These counts move charge from anions to cations, so they compare only between sites with like neighbours, and to about 0.03 electron. In our tests an imbalance of under 0.2 electron followed the gradient poorly.", "At O, Vzz is under 0.005 in size, and is counted as zero.", "At Ru, a coarser mesh of k-points may change the gradient by up to a quarter, or by 0.04 × 10²¹ V/m² where it is small."]}, "run_times": {"this_property": ["Our DFT code, r²SCAN single point with electric field gradients (8 atoms, 2,800 k-points): 12 s on 16 vCPUs (AMD EPYC).", "Our DFT code, r²SCAN single point with electric field gradients (8 atoms, 1,440 k-points): 21 s on 4 vCPUs (AMD EPYC).", "Our DFT code, r²SCAN single point (8 atoms, 648 k-points): 20 s on 4 vCPUs (AMD EPYC).", "Together these used 5.9 vCPU-minutes."]}}